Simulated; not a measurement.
{"series": "Loss of NMe2 from Ga(NMe2)ₙH₃₋ₙ as a radical, in the gas", "what_changes": "the number of NMe2 ligands, n", "about": "These values are gathered from the members' own records, and the series may have further members that aren't given here. A pair of members is compared in the methods that have both. The methods disagree on it if two put it in opposite orders, each by more than any stated margin, and it's otherwise too close to tell if one is within that margin. Signs are counted likewise. A percentage is null where the mean size is within the margin. Agreement between methods doesn't show that they're right.", "quantities": [{"quantity": "the reaction's enthalpy at 298 K, in kJ/mol", "methods_and_checks": ["Single points, in Gaussian bases, on PBE0-D3(BJ) structures, with shared vibrational and spin–orbit terms. CCSD(T) is in a triple-zeta basis, with MP2's correction to quadruple zeta. A member may never have been made. The check that follows covers only the members that are marked as within it. On 36 measured main-group bond enthalpies (nearly all to H, halogens or alkyls, and none of them to Ga or In), ωB97M-V is off by a mean of 10 kJ/mol (3.1%), and passes the marks that were set beforehand."], "members": [{"member": "GaH2(NMe2)", "ωB97M-V": 334.8, "PBE0-D3(BJ)": 324.2, "r²SCAN-D4": 316.9, "ωB97M(2)": 348.4, "CCSD(T)": 350.5}, {"member": "GaH(NMe2)2", "ωB97M-V": 312.1, "PBE0-D3(BJ)": 298.4, "r²SCAN-D4": 285.5, "ωB97M(2)": 320.7, "CCSD(T)": 323.4}, {"member": "Ga(NMe2)3", "ωB97M-V": 309.8, "PBE0-D3(BJ)": 293.3, "r²SCAN-D4": 276.2, "ωB97M(2)": 317.2, "CCSD(T)": 320.3}], "agreement": {"margin": 4.0, "all methods": {"on_each_member's_sign": {"agree": 3, "disagree": 0}, "on_each_pair's_order": {"agree": 2, "disagree": 0, "too_close_to_tell": 1}}, "PBE0-D3(BJ) against ωB97M-V": {"on_each_member's_sign": {"agree": 3, "disagree": 0}, "on_each_pair's_order": {"agree": 2, "disagree": 0, "too_close_to_tell": 1}, "mean_difference": -13.6, "mean_absolute_difference_as_percent_of_the_mean_size": 4.3, "mean_absolute_difference_in_changes_between_members_as_percent_of_their_mean_size": 23.6}, "r²SCAN-D4 against ωB97M-V": {"on_each_member's_sign": {"agree": 3, "disagree": 0}, "on_each_pair's_order": {"agree": 2, "disagree": 0, "too_close_to_tell": 1}, "mean_difference": -26.0, "mean_absolute_difference_as_percent_of_the_mean_size": 8.2, "mean_absolute_difference_in_changes_between_members_as_percent_of_their_mean_size": 62.8}, "ωB97M(2) against ωB97M-V": {"on_each_member's_sign": {"agree": 3, "disagree": 0}, "on_each_pair's_order": {"agree": 2, "disagree": 0, "too_close_to_tell": 1}, "mean_difference": 9.87, "mean_absolute_difference_as_percent_of_the_mean_size": 3.1, "mean_absolute_difference_in_changes_between_members_as_percent_of_their_mean_size": 24.8}, "CCSD(T) against ωB97M-V": {"on_each_member's_sign": {"agree": 3, "disagree": 0}, "on_each_pair's_order": {"agree": 2, "disagree": 0, "too_close_to_tell": 1}, "mean_difference": 12.5, "mean_absolute_difference_as_percent_of_the_mean_size": 3.9, "mean_absolute_difference_in_changes_between_members_as_percent_of_their_mean_size": 20.8}}}, {"quantity": "the length of the bond that breaks, in Å", "methods_and_checks": ["Relaxed in PBE0-D3(BJ), in the DFT code. On 33 measured gas-phase bond lengths, PBE0-D3(BJ) is off by a mean of 0.009 Å (0.5%), and passes the marks that were set beforehand."], "members": [{"member": "GaH2(NMe2)", "PBE0-D3(BJ)": 1.81}, {"member": "GaH(NMe2)2", "PBE0-D3(BJ)": 1.815}, {"member": "Ga(NMe2)3", "PBE0-D3(BJ)": 1.816}]}]}